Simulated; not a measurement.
{"formula": "K3Y3RhO8", "space_group": "R-3m", "property": "relaxed structure and formation energy", "method": {"name": "r²SCAN", "program": "dft", "known_error": "On oxides and halides in our tests, it missed measured formation enthalpies by 0.07 eV per atom and volumes by 1% on average. Its competing phases and elements may have used any of our builds. Put on one zero, their energies agreed within 0.13 meV per atom in nine of ten, but about one magnetic run in fifty ended in another state."}, "notes": ["A learned potential took the relaxation's first steps, and DFT finished it. No distortion of lower symmetry was looked for, except any that an order of spins or orbitals brings, so the crystal may be unstable against one.", "The hull is built from a list of measured and predicted phases of these elements, in the same method. Most of those were relaxed by a learned potential and then loosely by DFT, which in a few left the potential's cell as it was.", "In our tests the cohesive energies of 22 transition metals missed by 0.4 eV per atom on average, and a compound carries its elements' errors in proportion.", "A label such as O1 counts that element's sites, in the structure's order.", "The formation energy is relative to bcc K, hcp Y (ferromagnetic in r²SCAN, unlike the real metal; the moments lower that metal by about 40 meV per Y atom), fcc Rh and O₂ molecules.", "Our list of phases has no other structure of this formula, so none was compared.", "Its gap is called direct or indirect in the zone of the magnetic cell, which is twice as large as the crystal's primitive cell and folds its bands.", "The calculation leaves out spin–orbit coupling, which is strong on Rh, and can change or remove the moments, and with them the order and any gap.", "r²SCAN can choose the wrong magnetic order, or give one to a crystal that really has none."], "caution": "Some of these results are doubtful; see the notes after them.", "structure": {"cell": {"a": 6.708, "c": 18.616}, "sites": [["K", "9d", 0.5, 0, 0.5], ["Y", "9e", 0.5, 0, 0], ["Rh", "3a", 0, 0, 0], ["O", "6c", 0, 0, 0.2723], ["O", "18h", 0.1525, 0.8475, 0.0582]], "relaxed_in": "r²SCAN", "before_relaxation": {"source": "a calculated one from the Alexandria database", "space_group": "R-3m", "cell": {"a": 6.774, "c": 18.833}, "sites": [["K", "9d", 0.5, 0, 0.5], ["Y", "9e", 0.5, 0, 0], ["Rh", "3a", 0, 0, 0], ["O", "6c", 0, 0, 0.2721], ["O", "18h", 0.1535, 0.8465, 0.0583]]}}, "values": {"formation_energy_eV_per_atom": -2.565, "energy_above_hull_meV_per_atom": 60, "cohesive_energy_eV_per_atom": 5.44, "band_gap_eV": 0.23, "gap_is_direct": false, "least_direct_gap_eV": 0.24, "density_g_per_cm3": 4.22, "volume_Å3_per_atom": 16.12, "magnetic_order": "antiferromagnetic", "kind_of_order_is_decided_in_this_method": false, "net_moment_μB_per_formula_unit": 0.0, "dimensions_of_bonding": 3, "is_polar": false, "nearest_neighbours_Å": {"Rh–O": 2.08, "Y–O": 2.25, "K–O": 2.75}, "neighbours": {"K": "6 O (4 at 2.75 and 2 at 2.76 Å)", "Y": "6 O (2 at 2.25 and 4 at 2.30 Å) [YO₆ octahedron, angles 75 to 105°]", "Rh": "6 O at 2.08 Å [RhO₆ octahedron, angles 85 to 95°]", "O1": "3 Y at 2.25 Å and 3 K at 2.76 Å", "O2": "1 Rh at 2.08 Å, 2 Y at 2.30 Å and 2 K at 2.75 Å"}, "shortest_distances_of_other_pairs_Å": {"K–K": 3.35, "Y–Y": 3.35, "Y–Rh": 3.35, "K–Y": 3.66, "K–Rh": 3.66}, "lowest_mixture_of_other_formulas": [{"formula": "KYO2", "space_group": "R-3m", "share_of_atoms": 0.622, "formation_energy_eV_per_atom": -3.015, "structure_is_from": "the Materials Project"}, {"formula": "K2Rh3O7", "space_group": "Pnma", "share_of_atoms": 0.267, "formation_energy_eV_per_atom": -1.196, "structure_is_by_analogy": true}, {"formula": "Y2O3", "space_group": "Ia-3", "share_of_atoms": 0.111, "formation_energy_eV_per_atom": -3.871, "structure_is_from": "the Materials Project"}], "energy_above_that_mixture_meV_per_atom": 60}, "notes_on_the_results": {"notes": ["Through its 6 O, Y shares edges with 4 Y and 2 Rh. Through its 6 O, Rh shares edges with 6 Y. That count leaves out K.", "The magnetic order is undecided, since the lowest states are too close to rank with confidence.", "In its magnetic order, a distortion strains the crystal by up to 0.5% and shifts atoms by up to 0.05 Å, which is averaged out in the structure that is given. Before that averaging, Rh has 6 O (4 at 2.05 and 2 at 2.13 Å).", "Without a U, the gap in r²SCAN of a compound with moments on an open d shell can be several times too narrow."]}, "run_times": {"relaxation_and_ground_state": ["The learned potential PET-MAD, first guess at the structure, which DFT may not use (15 atoms): 12 s on 4 vCPUs (Intel Xeon).", "r²SCAN single point, 8 runs (15 atoms): from 9 s (108 k-points, light settings) to 61 s (108 k-points, spin-polarised, light settings) on 4 vCPUs (Intel Xeon), summing to 3.4 min.", "r²SCAN single point, 7 runs (spin-polarised): from 16 s (30 atoms, 49 k-points, light settings) to 70 s (30 atoms, 192 k-points) on 16 vCPUs (Intel Xeon), summing to 4.2 min.", "r²SCAN relaxation, 5 runs (spin-polarised): from 21 s (15 atoms, 196 k-points, 5 steps) to 2.3 min (30 atoms, 48 k-points, 10 steps) on 16 vCPUs (Intel Xeon), summing to 6.4 min.", "r²SCAN single point with band energies, 2 runs (30 atoms, 100 k-points, spin-polarised): 46 s (bands at 11 k-points) and 2.0 min (bands at 97 k-points) on 16 vCPUs (Intel Xeon).", "Together these used 3.8 vCPU-hours."]}}